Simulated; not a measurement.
{"title": "Selective deposition: a molecule's loss from a full layer of BuPO₃H₂ [butylphosphonic acid] on bare Cu(111), by H₂O [water]", "notation": "A star marks what is bound to the surface. Where an atom or a bond is called the face's, it may be the layer's.", "scope": "Only a few sorts of loss were searched, and “the by-product” is whatever leaves the layer. The co-reactant has to react within the layer. Any that splits elsewhere on the metal and diffuses in is left out. No other isomer of what leaves was searched.", "series": [{"series": "Selective deposition: a molecule's loss from a layer of BuPO₃H₂ [butylphosphonic acid] on each surface, by H₂O [water]", "what_changes": "the surface"}, {"series": "Selective deposition: a molecule's loss from a layer of each inhibitor on bare Cu(111), by H₂O [water]", "what_changes": "the inhibitor"}, {"series": "Selective deposition: a molecule's loss from a layer of BuPO₃H₂ [butylphosphonic acid] on bare Cu(111), by each co-reactant", "what_changes": "the co-reactant"}], "method": {"slab": "The slab was cut from the bulk crystal, with 4 atomic layers. The lowest 2 are held at the bulk's places. Its pattern was then repeated in a wider cell. It carries a layer of PC₄H₁₀O₃ from BuPO₃H₂, held by O–Cu bonds (BuPO₃H₂ → PC₄H₁₀O₃* + ½ H₂), with 8 in the cell, or 5.4 per nm². Learned potentials proposed that packing, and it's full by our own criterion. For each sort of loss up to three molecules were tried, from the half that the potential finds better held (or the nearest pairs, for a disulfide), and the easiest is given. A weaker one may go sooner, and the last ones later. For this record DFT relaxed all but the 54 held atoms of the slab's 252 (Cu₁₀₈P₈C₃₂H₈₀O₂₄), in a periodic cell of 13.08 by 13.08 Å at 120° (1.48 nm²) that is 30 Å high.", "dft": "Plane-wave PAW DFT, with a cutoff of 540 eV (around which the plane waves fade out), a 2×2 mesh of k-points shifted from Γ by 0.5 and 0.5 of a step, Gaussian smearing of 0.2 eV and a dipole correction. Each gas is one molecule in a box, at the same cutoff. Structures were converged on r²SCAN+rVV10's own forces, to 0.03 eV/Å unless a doubt says otherwise, by our optimiser, in which a learned potential only chooses the next point. Each energy is then a single point with a search for lower electronic states, magnetic ones included. The values in optB88-vdW, rev-vdW-DF2 and RPBE are such single points on r²SCAN+rVV10's structures, and not those methods' own minima or saddles. RPBE has no dispersion term, so can put a state that dispersion binds, as it does a large adsorbed molecule, far too high.", "search_for_poses": "The bound state is the lowest unreacted one that the searches for reactions met, so only places near the reacting sites were tried.", "search_for_reactions": "The sorts of reaction were chosen by rule, from the molecule's groups and the face's sites. Each was searched with the potential PET-MAD (PET-MAD-S 1.6, learned from r²SCAN without spin), with D3(BJ) added, from many docked starts at a few sites of each kind, by climbing from half-made bonds and by driving them. DFT followed the likeliest paths of the likeliest sorts, going by their tops and by how firmly their products are held. A product is its own path's, and a lower one may lie at another site. A saddle has a negative curvature in DFT, and was followed down on both sides. No barrier was searched for between the gas, the bound state and a path's own start. A lower path, or another reaction altogether, may exist.", "warnings": "The optimiser's points go through the program's interface for dynamics, which can warn of a trajectory's energy whenever the search jumps to an unrelated structure. A real change of electronic state at a given structure shows against its single point, and is then listed as a doubt.", "states": "All of these are r²SCAN+rVV10's, unless a key names another method. An atom's number is its place in the cell, and a bonded neighbour is any atom within about 1.3 times the sum of the covalent radii, which at a saddle can be a mere contact. Energies count from the surface before the step, with any arriving gas far away. An imaginary wavenumber is from DFT's curvature along a direction that the optimiser's model gave, so its size is a lower limit. Where a molecule has no bound empty level, its LUMO is a state of its box. A d band's centre is taken from 10 eV below the Fermi level to 5 eV above. The dipole is the whole cell's, and is positive where its positive end is on top. Lists of vibrations hold the other atoms still, and so can give a smaller imaginary one. Positions are those of the molecule and the atoms that hold it, with the vacuum along +z."}, "known_errors": ["This method's transition states missed our check against measurements: r²SCAN+rVV10 put 18 of 19, mostly of small molecules on silicon and metals, lower against the gas than experiments do, and was off by 0.38 eV on average (76% of their mean size, or 3.7 decades in a rate at 250 °C), and rev-vdW-DF2 by 0.30 eV (59%). A second check judged r²SCAN+rVV10's mean errors by pass marks that we fixed beforehand. Its measurements are mostly of small molecules, and its desorptions mostly of weakly bound ones, near 200 K. The 55 free-energy barriers to desorption from metals were 22% off, mostly too high, which passes, but is no better than guessing one value for all (rev-vdW-DF2 was 30% off, mostly too low, and misses). Without Au and Ag r²SCAN+rVV10's error is 32%, which would miss. The 31 on bare oxides and graphite were 18% off, which passes (rev-vdW-DF2 was 29% off, and misses). The 20 prefactors of desorption were 1.5 decades off, mostly too high, which only just passes, but is no better than guessing one value for all. The 16 free-energy barriers to a first reaction on metals were 26% off, mostly too low, which misses (rev-vdW-DF2 was 26% off, mostly too low, and misses). The 14 free-energy barriers to a layer's decomposition on metals were 51% off, mostly too high, which misses, and is no better than guessing one value for all (rev-vdW-DF2 was 50% off, and misses). The worst was four times too high, in a perfect layer that left its fragments no free site, and 3 more layers gave no value. The 10 chances that a precursor reacts at a collision were 4.2 decades off, too high in 8, which misses, and is no better than guessing one value for all (rev-vdW-DF2 was 4.0 decades off, too high in 8, and misses). About half of those references are our estimates from the dose that saturates a face, whereas the calculation is for its best site. The 12 chances that H₂ or CH₄ reacts at a collision with a metal were 1.6 decades off, too high in 12, which passes (rev-vdW-DF2 was 1.0 decades off, too high in 10, and passes). The 43 full layers' densities were 27% off, which misses. On metals the outcome was right for 42 of 43 molecules that react on heating, and 18 of 27 that leave whole, which misses. Another 5 of its slowest cases hadn't ended. No rate was checked for a precursor of Mo, Ru or Hf, on a native oxide, or for any precursor on a layer.", "Outside the rates, energies are electronic ones, extrapolated to no smearing, with no zero-point, thermal or entropy terms and no spin–orbit coupling. They hold for this slab and coverage, and the slab's size wasn't varied for this case.", "The layer is one small, perfect patch, and its neighbours' rearranging adds noise to every energy. A molecule beside a gap, a step or an earlier loss may go much sooner. One that has made further bonds to the face or to its neighbours, which this layer leaves out, may go much later.", "These are calculated steps on ideal slabs, and no forecast of whether or where a film grows, even where the methods agree. A rule that we built on such steps called 22 of 50 published cases of selective deposition rightly (44%), where always saying “no selectivity” gets 25."], "doubts": ["Some of these results are doubtful; see the notes after them."], "binding": {"value": {"quantity": "adsorption energy, which is negative where it binds. With its sign turned it's the barrier to desorption, if none lies in the way of adsorption", "eV": {"r²SCAN+rVV10": -0.2, "optB88-vdW": 0.03, "rev-vdW-DF2": 0.06, "RPBE": 1.01}, "agreement": "The slab's 3 methods with dispersion disagree on the sign, and span 0.26 eV, or 130% of r²SCAN+rVV10's value. RPBE, without dispersion, has the opposite sign to r²SCAN+rVV10."}, "held_by": "1 bond between its O and the face's Cu and 3 hydrogen bonds between its H and the face's O", "shortest_distances_Å": {"its O to the face's Cu": 1.99, "its H to the face's O": 1.62}, "states": {"the surface alone": {"bonded_neighbours_Å": {"Cu102": "9 Cu at 2.41 to 2.52", "O150": "P149 1.54, Cu98 2.17"}, "bader_charges_e": {"Cu102": 0.06, "O150": -1.5}, "work_function_eV": 3.67, "d_band_centres_from_the_fermi_level_eV": {"Cu102": -2.73}, "dipole_e_Å": 1.04}, "the free molecule": {"bonded_neighbours_Å": {"O253": "H254 0.96, H255 0.96", "H254": "O253 0.96"}, "bader_charges_e": {"O253": -1.13, "H254": 0.57}, "homo_lumo_gap_eV": {"r²SCAN+rVV10": 7.22}}, "the bound molecule": {"bonded_neighbours_Å": {"Cu102": "O253 1.99, 9 Cu at 2.43 to 2.58", "O150": "P149 1.54, Cu97 2.13", "O253": "H255 0.97, H254 0.98, Cu102 1.99", "H254": "O253 0.98"}, "bader_charges_e": {"Cu102": 0.18, "O150": -1.5, "O253": -1.22, "H254": 0.64, "sum over the atoms from the gas": 0.05}, "work_function_eV": 3.6, "dipole_e_Å": 1.1}}, "vibrations": {"method": "r²SCAN+rVV10, harmonic, with imaginary wavenumbers written as negative", "moving_atoms": "H3O4", "zero_point_energy_less_the_reactants_eV": 0.14, "wavenumbers_per_cm": [3573, 3311, 3006, 1550, 1152, 1062, 924, 897, 872, 839, 781, 541, 423, 414, 386, 378, 340, 329, 314, 260, 188]}, "positions_Å": "Cu97 7.26 0.04 12.20; Cu102 9.41 -1.28 12.07; P149 7.71 1.78 14.97; O150 7.51 0.42 14.28; O253 9.52 -1.18 14.05; H254 8.80 -0.57 14.33; H255 9.35 -2.07 14.41"}, "reactions": [{"sort": "the group's replacement by the co-reactant", "equation": "C₄H₁₀O₃P* + H₂O → BuPO₃H₂ + OH*", "reacting_bonds": {"where_the_path's_search_began": "at a Cu atom bonded to nine Cu, for the second molecule that was tried", "bonds_to_form": ["H254–O114"], "bonds_to_break": ["O253–H254"], "pairs_that_the_search_drew_together": ["O253–Cu97"], "bonds_free_to_break_or_stay": ["O114–Cu92", "O115–Cu85", "O115–Cu87", "O115–Cu88"]}, "outcome": "One saddle was found on the path.", "doubts": ["Some of these results are doubtful; see the notes after them."], "values": [{"quantity": "barrier, from the bound molecule to the highest saddle", "eV": {"r²SCAN+rVV10": 0.74, "optB88-vdW": 0.68, "rev-vdW-DF2": 0.67, "RPBE": 0.56}, "agreement": "The slab's 3 methods with dispersion span 0.07 eV, or 9% of r²SCAN+rVV10's value."}, {"quantity": "energy of the highest saddle, from the reactants apart", "eV": {"r²SCAN+rVV10": 0.55, "optB88-vdW": 0.71, "rev-vdW-DF2": 0.73, "RPBE": 1.57}, "agreement": "The slab's 3 methods with dispersion agree on the sign, and span 0.18 eV, or 33% of r²SCAN+rVV10's value. RPBE, without dispersion, has the same sign as r²SCAN+rVV10."}, {"quantity": "reaction energy with all the products on the surface, from the reactants apart", "eV": {"r²SCAN+rVV10": 0.1, "optB88-vdW": 0.27, "rev-vdW-DF2": 0.28, "RPBE": 1.08}, "agreement": "The slab's 3 methods with dispersion agree on the sign, and span 0.18 eV, about a value near zero. RPBE, without dispersion, has the same sign as r²SCAN+rVV10."}, {"quantity": "reaction energy with the by-product in the gas, from the reactants apart", "eV": {"r²SCAN+rVV10": 1.71, "optB88-vdW": 1.9, "rev-vdW-DF2": 1.5, "RPBE": -0.72}, "agreement": "The slab's 3 methods with dispersion agree on the sign, and span 0.40 eV, or 23% of r²SCAN+rVV10's value. RPBE, without dispersion, has the opposite sign to r²SCAN+rVV10."}, {"quantity": "desorption energy of the by-product, which includes the surface's relaxation afterwards, with no barrier searched for", "eV": {"r²SCAN+rVV10": 1.61, "optB88-vdW": 1.63, "rev-vdW-DF2": 1.22, "RPBE": -1.8}, "agreement": "The slab's 3 methods with dispersion agree on the sign, and span 0.41 eV, or 25% of r²SCAN+rVV10's value. RPBE, without dispersion, has the opposite sign to r²SCAN+rVV10."}], "states": [{"state": "the path's start", "is": "a minimum", "energy_eV": 0.02, "lengths_Å": {"H254–O114": 1.5, "O253–H254": 1.0, "O253–Cu97": 2.01, "O114–Cu92": 2.17, "O115–Cu85": 2.34, "O115–Cu87": 2.18, "O115–Cu88": 2.1}, "other_bonds_since_the_reactants": "Cu82–O204, Cu86–O187, Cu94–O151 and Cu96–O222 formed, and Cu82–O241, Cu89–O205 and Cu94–O204 parted"}, {"state": "the saddle", "is": "a saddle", "energy_eV": 0.55, "lengths_Å": {"H254–O114": 1.0, "O253–H254": 1.68, "O253–Cu97": 1.98, "O114–Cu92": 2.21, "O115–Cu85": 2.29, "O115–Cu87": 2.11, "O115–Cu88": 2.47}, "angles_deg": {"O253–H254–O114": 133, "Cu92–O114–H254": 95}, "imaginary_wavenumber_per_cm": 163, "bonded_neighbours_Å": {"Cu85": "9 Cu at 2.46 to 2.57", "Cu87": "O115 2.11, 9 Cu at 2.45 to 2.58", "Cu88": "9 Cu at 2.39 to 2.58", "Cu92": "O114 2.21, 9 Cu at 2.45 to 2.56", "Cu97": "O253 1.98, 9 Cu at 2.44 to 2.55", "O114": "H254 1.00, P113 1.57, Cu92 2.21", "O115": "P113 1.51, Cu87 2.11", "O253": "H255 0.97, Cu97 1.98", "H254": "O114 1.00"}, "bader_charges_e": {"Cu85": 0.14, "Cu87": 0.19, "Cu88": 0.08, "Cu92": 0.17, "Cu97": 0.22, "O114": -1.47, "O115": -1.49, "O253": -1.24, "H254": 0.68}, "work_function_eV": 3.52, "dipole_e_Å": 1.16}, {"state": "the path's end", "is": "a minimum", "energy_eV": 0.1, "lengths_Å": {"H254–O114": 1.05, "O253–H254": 2.64, "O253–Cu97": 1.99, "O114–Cu92": 2.5, "O115–Cu85": 2.29, "O115–Cu87": 2.08, "O115–Cu88": 2.62}, "bonded_neighbours_Å": {"Cu85": "9 Cu at 2.48 to 2.57", "Cu87": "O115 2.08, 9 Cu at 2.46 to 2.56", "Cu88": "9 Cu at 2.41 to 2.56", "Cu92": "9 Cu at 2.46 to 2.56", "Cu97": "O253 1.99, 9 Cu at 2.42 to 2.58", "O114": "H254 1.05, P113 1.56", "O115": "P113 1.52, Cu87 2.08", "O253": "H255 0.97, Cu97 1.99, Cu96 2.04", "H254": "O114 1.05"}, "bader_charges_e": {"Cu85": 0.15, "Cu87": 0.2, "Cu88": 0.05, "Cu92": 0.17, "Cu97": 0.24, "O114": -1.48, "O115": -1.49, "O253": -1.2, "H254": 0.67}, "work_function_eV": 3.56, "dipole_e_Å": 1.13, "other_bonds_since_the_reactants": "Cu96–O253 and Cu100–O133 formed"}, {"state": "the surface after the step", "is": "a minimum", "lengths_Å": {"O253–Cu97": 2.88}, "bonded_neighbours_Å": {"Cu85": "9 Cu at 2.47 to 2.59", "Cu87": "9 Cu at 2.45 to 2.50", "Cu88": "9 Cu at 2.44 to 2.52", "Cu92": "O253 2.01, 9 Cu at 2.46 to 2.67", "Cu97": "O150 2.06, 9 Cu at 2.47 to 2.67", "O253": "H255 0.99, Cu96 1.99, Cu92 2.01"}, "bader_charges_e": {"Cu85": 0.15, "Cu87": -0.02, "Cu88": 0.14, "Cu92": 0.26, "Cu97": 0.21, "O253": -1.24}, "work_function_eV": 3.67, "dipole_e_Å": 1.04, "other_bonds_since_the_reactants": "Cu83–O240, Cu90–O223, Cu92–O253, Cu96–O253, Cu97–O150, Cu100–O133, Cu102–O187, Cu104–O132 and 2 more formed, and Cu84–O240, Cu90–O186, Cu98–O150, Cu99–O205, Cu104–O241, Cu105–O132 and Cu106–O169 parted"}, {"state": "the leaving gas", "is": "a molecule of PC₄H₁₁O₃", "lengths_Å": {"H254–O114": 0.96}, "bonded_neighbours_Å": {"O114": "H254 0.96, P113 1.60", "O115": "P113 1.47", "H254": "O114 0.96"}, "bader_charges_e": {"O114": -1.4, "O115": -1.54, "H254": 0.61}, "homo_lumo_gap_eV": {"r²SCAN+rVV10": 6.81}}], "vibrations_at_its_top": {"method": "r²SCAN+rVV10, harmonic, with imaginary wavenumbers written as negative", "moving_atoms": "C4H15O7P", "zero_point_energy_less_the_reactants_eV": 0.02, "wavenumbers_per_cm": [3597, 3357, 3113, 3106, 3087, 3079, 3055, 3041, 3019, 3008, 2997, 2986, 2667, 2268, 2153, 1496, 1488, 1484, 1468, 1452, 1402, 1395, 1376, 1335, 1331, 1313, 1305, 1291, 1249, 1229, 1119, 1111, 1094, 1080, 1067, 1064, 1026, 1021, 963, 950, 945, 905, 896, 891, 845, 834, 805, 774, 772, 740, 740, 724, 684, 533, 483, 468, 441, 416, 395, 366, 356, 316, 306, 293, 288, 286, 269, 264, 257, 247, 220, 180, 168, 152, 148, 137, 116, 97, 74, 50, -155]}, "positions_Å": {"the saddle": "Cu85 2.91 4.99 12.09; Cu87 2.89 2.49 12.09; Cu88 5.12 3.79 12.02; Cu92 5.06 1.31 12.07; Cu97 7.22 0.00 12.06; C109 4.03 1.22 19.96; C110 3.30 1.76 18.74; C111 4.21 1.96 17.53; C112 3.39 2.45 16.33; P113 4.31 3.00 14.92; O114 5.02 1.78 14.23; O115 3.44 3.57 13.81; O116 5.34 4.04 15.44; H117 4.83 1.89 20.28; H118 3.35 1.10 20.81; H119 4.48 0.25 19.75; H120 2.82 2.72 18.99; H121 2.48 1.08 18.47; H122 4.99 2.69 17.78; H123 4.71 1.02 17.28; H124 2.71 1.68 15.98; H125 2.79 3.32 16.61; H126 5.31 4.95 14.93; O253 6.44 -0.21 13.87; H254 5.83 1.25 14.45; H255 7.22 -0.65 14.24", "the surface after the step": "Cu85 2.91 4.96 12.16; Cu87 2.87 2.50 12.07; Cu88 5.05 3.71 12.09; Cu92 5.00 1.25 12.17; Cu96 5.00 -1.28 12.08; Cu97 7.34 -0.03 12.16; O253 4.88 -0.08 13.67; H255 5.80 -0.23 14.00"}, "notes_on_the_results": {"doubts": ["By the path's start, Cu82–O204 formed, and Cu94–O204 parted too. The energies include that.", "By the surface after the step, Cu83–O240 and Cu106–O186 formed, and Cu90–O186 parted too. The energies include that."]}}], "rates": {"about": "Rates are by transition-state theory, from each named method's energies on r²SCAN+rVV10's structures, with a value for each temperature. The spread is the range of the methods' logarithms. rev-vdW-DF2 and optB88-vdW are close kin, so their agreement shows little. Gases are ideal, with their translation, rigid rotation, symmetry number and spin. Calculated vibrations are r²SCAN+rVV10's harmonic ones, of the whole molecule and of the surface's light atoms that it engages. A small imaginary one counts as real, and any under 50 cm⁻¹ is raised to that. Every site is taken to cover 0.2 nm², to match the calculated one, to ignore its neighbours and to trap each molecule that strikes it while it's empty. Desorption follows from that by detailed balance. “At once” marks a constant over kT/h, about 10¹³ s⁻¹, where this theory fails and no spread is given. A reaction's rate is how fast an unreacted site is converted for good, if that were its only reaction. A layer's group that leaves as a molecule counts as lost only once it's in the gas. The rate includes the wait for a molecule, so it can't exceed the collisions, and methods that all reach that limit may still differ on the barrier. Tunnelling, other conformers and a weakly bound molecule's free gliding are left out, so the spread isn't the whole error. These are single steps on an ideal face, and not rates of growth.", "celsius": [150, 250, 350, 450], "gas_pressure_Pa": 10, "log10_collisions_with_a_site_per_second": [4.8, 4.7, 4.7, 4.7], "the_whole_molecule": {"vibrations": "calculated", "entropy_of_adsorption_J_per_mol_K_at_250_C_and_1_bar": -163, "desorption": {"log10_rate_constant_per_second": {"r²SCAN+rVV10": ["at once", "at once", "at once", "at once"], "rev-vdW-DF2": ["at once", "at once", "at once", "at once"], "optB88-vdW": ["at once", "at once", "at once", "at once"]}}, "log10_share_of_sites_taken_if_it_did_not_react": {"r²SCAN+rVV10": [-11.2, -11.5, -11.6, -11.7], "rev-vdW-DF2": [-14.2, -13.9, -13.7, -13.5], "optB88-vdW": [-13.9, -13.6, -13.4, -13.3], "spread": [3.0, 2.4, 2.1, 1.8]}}, "reactions": [{"equation": "C₄H₁₀O₃P* + H₂O → BuPO₃H₂ + OH*", "vibrations": "calculated", "over_its_transition_state_from_the_bound_molecule": {"log10_prefactor_per_second_at_250_C": 13.5, "arrhenius_activation_energy_eV_at_250_C": {"r²SCAN+rVV10": 0.67, "rev-vdW-DF2": 0.6, "optB88-vdW": 0.6}, "log10_rate_constant_per_second": {"r²SCAN+rVV10": [5.6, 7.1, 8.2, 8.9], "rev-vdW-DF2": [6.5, 7.8, 8.7, 9.4], "optB88-vdW": [6.3, 7.7, 8.7, 9.3], "spread": [0.9, 0.7, 0.5, 0.5]}}, "log10_reverse_rate_constant_per_second": {"r²SCAN+rVV10": [7.5, 8.6, 9.3, 9.8], "rev-vdW-DF2": [7.6, 8.6, 9.3, 9.8], "optB88-vdW": [7.7, 8.7, 9.4, 9.9], "spread": [0.2, 0.1, 0.1, 0.1]}, "desorption_of_its_by_product": {"log10_prefactor_per_second_at_250_C": 20.9, "arrhenius_activation_energy_eV_at_250_C": {"r²SCAN+rVV10": 1.57, "rev-vdW-DF2": 1.18, "optB88-vdW": 1.59}, "log10_rate_constant_per_second": {"r²SCAN+rVV10": [2.2, 5.8, 8.2, 9.9], "rev-vdW-DF2": [6.9, 9.6, 11.4, 12.7], "optB88-vdW": [1.9, 5.6, 8.0, 9.8], "spread": [5.0, 4.0, 3.4, 2.9]}}, "log10_chance_that_a_colliding_molecule_reacts_before_it_leaves": {"r²SCAN+rVV10": [-15.8, -11.9, -9.3, -7.7], "rev-vdW-DF2": [-13.4, -10.9, -9.6, -8.8], "optB88-vdW": [-18.0, -13.7, -10.8, -9.0], "spread": [4.6, 2.8, 1.5, 1.3]}, "log10_rate_per_site_per_second": {"r²SCAN+rVV10": [-11.0, -7.2, -4.6, -3.1], "rev-vdW-DF2": [-8.6, -6.1, -4.9, -4.1], "optB88-vdW": [-13.3, -9.0, -6.1, -4.3], "spread": [4.7, 2.9, 1.5, 1.2]}}]}, "notes_on_the_results": {"doubts": ["The layer is crowded, in that its weakest molecule gains 0.6 eV less than a lone one in r²SCAN+rVV10. Any one molecule's loss can relieve that, so a fast loss may only thin the layer.", "The face has rearranged under the bound molecule, in that 2 of its Cu–O bonds parted. The binding includes that, and no barrier to it was searched for."]}, "run_times": ["r²SCAN+rVV10 relaxation, with the learned potential PET-MAD choosing the steps, 5 runs (236 to 255 atoms): 495 to 1,957 s each on 16 vCPUs (AMD EPYC).", "r²SCAN+rVV10 single point, with a search for lower electronic states, 8 runs (236 to 255 atoms): 1,731 to 2,716 s each on 16 vCPUs (AMD EPYC, Intel Xeon).", "r²SCAN+rVV10 relaxation of a molecule in the DFT code, with the learned potential PET-MAD choosing the steps, 2 runs (3 to 19 atoms): 14 to 36 s each on 8 vCPUs (AMD EPYC).", "r²SCAN+rVV10 single point of a molecule in the DFT code, with a search for lower electronic states, 2 runs (3 to 19 atoms): 15 to 39 s each on 8 vCPUs (AMD EPYC).", "search for the step's paths with the learned potential PET-MAD and D3(BJ) (255 atoms): 9,858 s on 32 vCPUs (AMD EPYC).", "r²SCAN+rVV10 search for saddles and their ends in the DFT code, with the learned potential PET-MAD choosing the steps (255 atoms): 4,189 s on 16 vCPUs (AMD EPYC).", "anneals by molecular dynamics, and relaxations with a learned potential, and not DFT (236 atoms): 60 s on one shared H100.", "rev-vdW-DF2 single point of a molecule in the DFT code, with a search for lower electronic states, 2 runs (3 to 19 atoms): 9 to 32 s each on 8 vCPUs (AMD EPYC).", "optB88-vdW single point of a molecule in the DFT code, with a search for lower electronic states, 2 runs (3 to 19 atoms): 16 to 36 s each on 8 vCPUs (AMD EPYC).", "RPBE single point of a molecule in the DFT code, with a search for lower electronic states, 2 runs (3 to 19 atoms): 6 to 17 s each on 8 vCPUs (AMD EPYC).", "rev-vdW-DF2 single point, with a search for lower electronic states (252 atoms): 1,212 s on 16 vCPUs (AMD EPYC).", "optB88-vdW single point, with a search for lower electronic states (252 atoms): 1,367 s on 16 vCPUs (Intel Xeon).", "RPBE single point, with a search for lower electronic states (252 atoms): 1,234 s on 16 vCPUs (AMD EPYC).", "rev-vdW-DF2 single points on 4 structures in the DFT code, with a search for lower electronic states (255 atoms): 4,927 s on 16 vCPUs (AMD EPYC).", "a run of the DFT code that needed more memory (255 atoms): 1,897 s on 16 vCPUs (AMD EPYC).", "optB88-vdW single points on 4 structures in the DFT code, with a search for lower electronic states (255 atoms): 2,355 s on 32 vCPUs (AMD EPYC).", "RPBE single points on 4 structures in the DFT code, with a search for lower electronic states (255 atoms): 6,032 s on 16 vCPUs (AMD EPYC).", "r²SCAN+rVV10 force constants by finite differences in the DFT code, 14 runs (236 to 255 atoms): 1,643 to 8,187 s each on 16 vCPUs (AMD EPYC, Intel Xeon).", "r²SCAN+rVV10 force constants by finite differences in the DFT code, 2 runs (3 to 19 atoms): 57 to 666 s each on 8 vCPUs (AMD EPYC)."]}